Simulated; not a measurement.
{"formula": "Ca8Pt2Sn", "space_group": "C2/m", "property": "orbital make-up of the electronic states", "method": {"name": "r²SCAN, with Löwdin's projections of the states", "program": "our DFT code", "known_error": "In our tests on 61 crystals, our DFT code and VASP agreed within 0.05 eV on a centre and 1 point on a share nine times in ten, but another choice of orbitals often changes a share by 10 to 60% of itself, and typically moves a centre by 0.1 eV, or by 0.3 for an early metal's d and 0.7 for a metal's p."}, "notes": ["Our DFT code projects the states on free atoms' orbitals, made orthogonal by Löwdin's method, and our own script averages over energy, so counts and shares are approximate.", "A shell's centre is the mean energy of the middle 80% of its filled states, over all its element's atoms, and its marks are the means around their 10% and 90% points. Its count includes its share of the bonds, so a formally empty shell has one too.", "Energies are from the Fermi level, and states are counted down to −12 eV, or −17 for Sn 5s and Sn 5p. A shell may have gaps between its marks, so its centre is a mean and needn't be a level. Weight in a distant band can pull a mark far out, and the centre too.", "Densities of states are of both spins, and are converged to about 5%, except beside narrow peaks and in dips. Those at the Fermi level are averaged over about 0.1 eV, so beside a steep edge they take in its tail.", "The rest of the states lies in shells that aren't named, such as most elements' outer s, or in no orbital, as between the atoms. Most metals' empty p shells aren't projected on, so their neighbours' counts and shares take in part of that weight.", "The empty d shell of Ca is projected on for the shares, and not for the counts.", "The d shell of Ca is wide enough to take in part of the neighbours' states, so its weight at the Fermi level can be too high.", "These states are calculated without spin–orbit coupling, which would split Pt 5d and Sn 5p."], "structure": {"cell": {"a": 9.193, "b": 13.427, "c": 5.585, "beta": 103.32}, "sites": [["Ca", "4g", 0, 0.2448, 0], ["Ca", "4i", 0.3767, 0, 0.1992], ["Ca", "8j", 0.1934, 0.1342, 0.5792], ["Pt", "4h", 0, 0.3166, 0.5], ["Sn", "2a", 0, 0, 0]], "relaxed_in": "r²SCAN", "starting_structure": "a calculated one from the Alexandria database"}, "values": {"filled_shells": {"Pt 5d": {"electrons_per_atom": 9.5, "centre_eV": -3.13, "lower_mark_eV": -3.3, "upper_mark_eV": -2.9}, "Sn 5s": {"electrons_per_atom": 1.8, "centre_eV": -7.06, "lower_mark_eV": -7.3, "upper_mark_eV": -4.4}, "Sn 5p": {"electrons_per_atom": 4.4, "centre_eV": -1.68, "lower_mark_eV": -2.6, "upper_mark_eV": -0.5}}, "states_at_the_fermi_level_per_eV_per_atom": 0.47, "mean_states_per_eV_per_atom_in_ranges_from_the_fermi_level": {"−1.5 to 0 eV": 0.49, "−0.3 to 0 eV": 0.48, "0 to 0.3 eV": 0.52, "0 to 1.5 eV": 0.82}, "shares_at_the_fermi_level_percent": {"Ca 3d": 58, "Sn 5p": 7, "Pt 5d": 3, "the rest": 32}, "states_at_the_fermi_level_per_eV_per_atom_of_its_element": {"Ca 3d": 0.37, "Pt 5d": 0.065, "Sn 5s": 0.018, "Sn 5p": 0.35}}, "ground_state": {"method": "r²SCAN", "program": "our DFT code", "energy_above_hull_meV_per_atom": 68, "magnetic_order": "none"}, "notes_on_the_results": {"notes": ["Within 1.5 eV of the Fermi level the density of states, per eV and atom and averaged over about 0.1 eV, is highest (1.28) at the upper end of that range. Within 1.5 eV of the Fermi level it is lowest (0.20) at the lower end of that range."]}, "run_times": {"this_property": ["Our DFT code, r²SCAN single point with density of states, 2 runs (11 atoms, 175 k-points, 972-point k-mesh for the density of states): 55 to 58 s each on 16 vCPUs (AMD EPYC).", "Of these, the runs added for the analysis of the shells (methods run: r²SCAN) used 15 vCPU-minutes.", "Of these, the runs added for the analysis of the Fermi level (methods run: r²SCAN) used 15 vCPU-minutes.", "A calculation may also rest on runs that weren't added for it."]}}